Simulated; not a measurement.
{"formula": "CuVO3", "space_group": "Im-3", "property": "orbital make-up of the electronic states", "method": {"name": "r²SCAN, with Löwdin's projections of the states", "program": "our DFT code", "known_error": "In our tests on 61 crystals, our DFT code and VASP agreed within 0.05 eV on a centre and 1 point on a share nine times in ten, but another choice of orbitals often changes a share by 10 to 60% of itself, and typically moves a centre by 0.1 eV, or by 0.3 for an early metal's d and 0.7 for a metal's p."}, "notes": ["Our DFT code projects the states on free atoms' orbitals, made orthogonal by Löwdin's method, and our own script averages over energy, so counts and shares are approximate.", "A shell's centre is the mean energy of the middle 80% of its filled states, over all its element's atoms, and its marks are the means around their 10% and 90% points. Its count includes its share of the bonds, so a formally empty shell has one too.", "What a shell has below the lowest energy that is counted, as in the 2s bands of N, O and F, is left out, so its count can be short.", "Energies are from the Fermi level, and states are counted down to −12 eV. A shell may have gaps between its marks, so its centre is a mean and needn't be a level. Weight in a distant band can pull a mark far out, and the centre too.", "Densities of states are of both spins, and are converged to about 5%, except beside narrow peaks and in dips. Those at the Fermi level are averaged over about 0.1 eV, so beside a steep edge they take in its tail.", "The rest of the states lies in shells that aren't named, such as most elements' outer s, or in no orbital, as between the atoms. Most metals' empty p shells aren't projected on, so their neighbours' counts and shares take in part of that weight.", "The remaining notes are on the crystal's structure and ground state.", "A real form can lie above another if it is made at high pressure or temperature. DFT can also misrank two forms, as r²SCAN puts rutile above anatase, and hcp Co above bcc.", "r²SCAN binds monovalent Cu in oxides too weakly against divalent Cu and the metal, by about 0.1 eV for each Cu atom in our test against measurement. So it makes Cu₂O unstable against CuO and Cu, though the real one is stable.", "Without a U, r²SCAN can turn an insulating oxide or halide with moments into a metal.", "r²SCAN can give a metal moments that are too large, or that the real one lacks, and can choose the wrong order."], "caution": "The crystal's structure or ground state is in some doubt; see the notes after the results.", "structure": {"cell": {"a": 7.217}, "sites": [["Cu", "2a", 0, 0, 0], ["Cu", "6b", 0, 0.5, 0.5], ["V", "8c", 0.25, 0.25, 0.25], ["O", "24g", 0, 0.1847, 0.3023]], "relaxed_in": "r²SCAN", "starting_structure": "a calculated one from the Materials Project"}, "values": {"filled_shells": {"Cu 3d": {"electrons_per_atom": 9.4, "centre_eV": -1.88, "lower_mark_eV": -4.8, "upper_mark_eV": -0.5}, "V 3d": {"electrons_per_atom": 3.0, "centre_eV": -4.28, "lower_mark_eV": -6.9, "upper_mark_eV": -0.4}, "O 2p": {"electrons_per_atom": 4.9, "centre_eV": -4.7, "lower_mark_eV": -6.9, "upper_mark_eV": -2.0}}, "states_at_the_fermi_level_per_eV_per_atom": 0.27, "mean_states_per_eV_per_atom_in_ranges_from_the_fermi_level": {"−1.5 to 0 eV": 0.65, "−0.3 to 0 eV": 0.32, "0 to 0.3 eV": 0.29, "0 to 1.5 eV": 0.49}, "shares_at_the_fermi_level_percent": {"V 3d": 61, "Cu 3d": 20, "O 2p": 16, "the rest": 2}, "states_at_the_fermi_level_per_eV_per_atom_of_its_element": {"Cu 3d": 0.27, "V 3d": 0.82, "O 2p": 0.072}}, "ground_state": {"method": "r²SCAN", "program": "our DFT code", "energy_above_hull_meV_per_atom": 75, "magnetic_order": "ferrimagnetic"}, "notes_on_the_results": {"notes": ["Within 1.5 eV of the Fermi level the density of states, per eV and atom and averaged over about 0.1 eV, is highest (1.69) at −0.55 eV. It stays above half of that from −0.72 to −0.33 eV. Within 1.5 eV of the Fermi level it is lowest (0.23) at −1.40 eV.", "The remaining notes are on the crystal's structure and ground state.", "The crystal lies 75 meV per atom above another structure of this formula, one from the Materials Project in space group R-3."]}, "run_times": {"this_property": ["Our DFT code, r²SCAN single point with density of states (20 atoms, 7×7×7 k-mesh, 13×13×13 k-mesh for the density of states, spin-polarised): 64 s on 16 vCPUs (Intel Xeon)."]}}